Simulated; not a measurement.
{"formula": "ZrRhZn2", "space_group": "Pmmn", "property": "orbital make-up of the electronic states", "method": {"name": "r²SCAN, with Löwdin's projections of the states", "program": "our DFT code", "known_error": "In our tests on 61 crystals, our DFT code and VASP agreed within 0.05 eV on a centre and 1 point on a share nine times in ten, but another choice of orbitals often changes a share by 10 to 60% of itself, and typically moves a centre by 0.1 eV, or by 0.3 for an early metal's d and 0.7 for a metal's p."}, "notes": ["Our DFT code projects the states on free atoms' orbitals, made orthogonal by Löwdin's method, and our own script averages over energy, so counts and shares are approximate.", "A shell's centre is the mean energy of the middle 80% of its filled states, over all its element's atoms, and its marks are the means around their 10% and 90% points. Its count includes its share of the bonds, so a formally empty shell has one too.", "In our tests against measurement (in arXiv:1505.05245 and arXiv:2007.11150), r²SCAN put the d states of Zn and Cd 1.6 to 3.2 eV too high.", "Energies are from the Fermi level, and states are counted down to −12 eV, or −17 for Zr 4d and Zn 3d. A shell may have gaps between its marks, so its centre is a mean and needn't be a level. Weight in a distant band can pull a mark far out, and the centre too.", "Densities of states are of both spins, and are converged to about 5%, except beside narrow peaks and in dips. Those at the Fermi level are averaged over about 0.1 eV, so beside a steep edge they take in its tail.", "The rest of the states lies in shells that aren't named, such as most elements' outer s, or in no orbital, as between the atoms. Most metals' empty p shells aren't projected on, so their neighbours' counts and shares take in part of that weight."], "values": {"filled_shells": {"Zr 4d": {"electrons_per_atom": 3.5, "centre_eV": -2.38, "lower_mark_eV": -5.8, "upper_mark_eV": -0.3}, "Rh 4d": {"electrons_per_atom": 8.5, "centre_eV": -2.62, "lower_mark_eV": -4.3, "upper_mark_eV": -1.2}, "Zn 3d": {"electrons_per_atom": 9.9, "centre_eV": -7.45, "lower_mark_eV": -7.8, "upper_mark_eV": -7.0}}, "states_at_the_fermi_level_per_eV_per_atom": 0.4, "mean_states_per_eV_per_atom_in_ranges_from_the_fermi_level": {"−1.5 to 0 eV": 0.55, "−0.3 to 0 eV": 0.58, "0 to 0.3 eV": 0.32, "0 to 1.5 eV": 0.41}, "shares_at_the_fermi_level_percent": {"Zr 4d": 48, "Rh 4d": 21, "Zn 3d": 1, "the rest": 30}, "states_at_the_fermi_level_per_eV_per_atom_of_its_element": {"Zr 4d": 0.76, "Rh 4d": 0.33, "Zn 3d": 0.01}}, "structure": {"origin_choice": 2, "cell": {"a": 4.523, "b": 5.76, "c": 4.799}, "sites": [["Zr", "2a", 0.25, 0.25, 0.132], ["Rh", "2b", 0.25, 0.75, 0.1815], ["Zn", "4e", 0.25, 0.5114, 0.649]], "relaxed_in": "r²SCAN", "starting_structure": "a calculated one from the Alexandria database"}, "ground_state": {"method": "r²SCAN", "program": "our DFT code", "energy_above_hull_meV_per_atom": 36, "magnetic_order": "none"}, "notes_on_the_results": {"notes": ["Within 1.5 eV of the Fermi level the density of states, per eV and atom and averaged over about 0.1 eV, is highest (1.09) at +1.40 eV. Within 1.5 eV of the Fermi level it is lowest (0.13) at +0.85 eV."]}, "run_times": {"this_property": ["Our DFT code, r²SCAN single point with density of states (8 atoms, 384 k-points, 2,520-point k-mesh for the density of states): 21 s on 16 vCPUs (AMD EPYC)."]}}